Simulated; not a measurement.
{"formula": "Rh4Sn3Ge", "space_group": "Pm", "property": "Bader charges", "method": {"name": "r²SCAN, with Bader's analysis of the density", "program": "our DFT code", "known_error": "In our tests on over 100 crystals, our DFT code's and VASP's mean charges of an element differed by 0.01 e in the median, and by about 0.3 e at most, in perchlorates, where our DFT code's match a calculation with all the electrons."}, "notes": ["Sites are numbered by element in the order of the structure's list, and are given only where an element's atoms differ by 0.05 e or more.", "A Bader charge is not an oxidation state: in a salt it's usually smaller, and in an alloy it also counts how the atoms share the space.", "Our own script averages the atoms' charges, and gives any maximum of the density on a bond between two like atoms of a non-metal or metalloid to those atoms.", "Electrons between the atoms, as in an electride, count as an atom's unless the density has a maximum there.", "The values leave out spin–orbit coupling."], "structure": {"cell": {"a": 5.788, "b": 3.796, "c": 6.531, "beta": 90.19}, "sites": [["Rh", "1a", 0, 0, 0], ["Rh", "1a", 0.4799, 0, 0.9413], ["Rh", "1b", 0.0094, 0.5, 0.4647], ["Rh", "1b", 0.4924, 0.5, 0.5366], ["Sn", "1a", 0.2896, 0, 0.3161], ["Sn", "1a", 0.7851, 0, 0.6464], ["Sn", "1b", 0.7094, 0.5, 0.1533], ["Ge", "1b", 0.2097, 0.5, 0.8239]], "relaxed_in": "r²SCAN", "starting_structure": "a calculated one from the Open Quantum Materials Database"}, "values": {"mean_charges_e": {"Rh": -0.62, "Sn": 0.7, "Ge": 0.39}, "charges_of_unlike_sites_e": {"Rh1": -0.6, "Rh2": -0.58, "Rh3": -0.67, "Rh4": -0.65, "Sn1": 0.7, "Sn2": 0.75, "Sn3": 0.65}, "mean_basin_volumes_Å3": {"Rh": 18.6, "Sn": 17.9, "Ge": 15.2}}, "ground_state": {"method": "r²SCAN", "program": "our DFT code", "energy_above_hull_meV_per_atom": 40, "magnetic_order": "none"}, "run_times": {"this_property": ["Our DFT code, r²SCAN single point with Bader charges (8 atoms, 616 k-points): 25 s on 16 vCPUs (AMD EPYC)."]}}